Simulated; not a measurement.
{"film": "amorphous In–Ga–Zn oxide (In:Ga:Zn = 2:1:1)", "defect": "one added F", "series": "Added F atoms in amorphous In–Ga–Zn oxide (In:Ga:Zn = 2:1:1), from site to site", "method": "Plane-wave PAW DFT in our DFT code, at the one k-point (¼, ¼, ¼) and at the film's own fixed lattice. r²SCAN found the structures, with the middle of a smooth cutoff at 330 eV in the searches and then at 540 eV. HSE06, DD-PBE0 and HISS are single points at those structures, at 510 eV. DD-PBE0 has 1/ε∞ = 0.267 of exact exchange, by the film's calculated ε∞, and HISS is a double range-separated hybrid. An even number of electrons was relaxed without spin, and then tested for a lower magnetic state in r²SCAN, but not in the hybrids. \"HSE06, relaxed\" is no single point, but has each structure converged again in HSE06. At each charge DFT relaxed starting structures about the site. Where a first round of those gave a form of the wanted sort, with an even number of electrons, a learned potential proposed more. The lowest form of that sort was taken, which needn't be the lowest in the cell. Where hops were searched, it then settled, step by step, into any lower minimum that it reaches with its charge kept, either over less than 0.2 eV or, if that minimum is no hop away, by a way no higher than its lowest hop. The film wasn't annealed about it. Only the ion F⁻ was searched, between the film's atoms or in the place of an O that it pushes out. The first starts lay within about 3.5 Å of the chosen O, and were followed wherever they relaxed to. A formation energy has the Fermi level at the same method's conduction edge, counts F from ½F₂ at rest, and has Kumagai and Oba's correction for a charge's images. The edges are from a 2×2×2 mesh through Γ. Electrons that spread over more than a quarter of the atoms are the band's, and give no value. Atoms' charges and spins, lengths and harmonic wavenumbers are r²SCAN's, the last with all but the defect's own atoms held. A free energy adds the ideal gases, those atoms' modes and an O₂'s spin states, less the chosen O's three modes for each O of the film that those atoms include or replace, and no other change in the film's vibrations or edges. To see whether the glass itself had relaxed, each of r²SCAN's forms was undone and relaxed, which can miss a gain. A form one hop away wasn't, and may include one. It's the end of a hop that was recorded, and others may end lower. In, Ga and Zn count as bonded to O, F or N within 2.65, 2.35 and 2.5 Å, and to Cl within 0.35 more. Two anions are bonded within 2.1 Å, or 2.3 with Cl. A metal's count of O leaves out an added O₂. Its bond to O is broken or made if it passes that length by 0.15 Å on both sides. Coordinates are in Å from the middle of the defect's anions, or from the O that has most of a lone hole, as are a form's distances to the chosen site and to other forms. The film's change leaves out any atom that is added or taken out, with its bonds.", "film's_making": "The film is modelled by 8 cubic, periodic and stoichiometric cells of 171 atoms, with no surface and no hydrogen of their own. A learned potential cooled each from a melt, at 10 K/ps from 1,900 to 700 K, at no pressure. r²SCAN relaxed the cells to zero pressure, though a cube keeps a shear stress of about 1 GPa, and aged them: it put a vacancy (neutral, and +2) or a proton at each O, or a hydride beside each metal atom, relaxed, undid that and relaxed again, and kept any form that was over 0.04 eV lower with no O–O or metal–metal bond. A wider search can still find lower ones. A sputtered or ALD film isn't made so, and its structure may differ.", "known_errors": "At 30 sites of ten such defects in three compositions, r²SCAN's search was repeated with up to twice the starts and other random shakes. Of their 55 forms, 51 kept their energy within 0.05 eV. The other four differed by 0.3 to 0.5 eV (20 to 35% of r²SCAN's mean gap), two each way, so a search can miss a lower form. In cells four times as large, relaxed again in r²SCAN at the lower cutoff and with no new search, 55 formation energies moved by 0.13 eV, and 39 levels by 0.12 (root mean squares; both about 9% of that gap). Those of charged added O, of two holes and of two trapped electrons moved by up to 0.5. At the same structures, 16 r²SCAN levels differed in VASP by 0.04 eV, and 47 formation energies by 0.08 (root mean squares; 3 and 6% of that gap).", "lab_check": "No energy or level of this defect in an amorphous film was compared with a measurement, so those and their trends with composition are unchecked. In crystals, the enthalpies of making ZnF₂ and GaF₃ from their metals' oxides and F₂, with O₂ given off, were compared with measured ones, at 298 K and with r²SCAN's harmonic modes. HSE06's were 2.5% off (0.05 eV for each F; a root mean square), within our bar of 0.2 eV, r²SCAN's and DD-PBE0's 3%, and HISS's 6%. HSE06's gap of amorphous InGaZnO₄ is 21% under measured ones, and DD-PBE0's and HISS's are 8 to 9% over.", "cell": {"atoms": "In36 Ga18 Zn18 O99", "side_Å": 13.01, "film's_density_g/cm³": 6.1}, "site": "cell 2, site 152, an O that was chosen at random, apart from its cell's others", "cell's_gap_eV": {"r²SCAN": 1.25, "HSE06": 2.3, "DD-PBE0": 3.16, "HISS": 3.23, "HSE06, relaxed": 2.42}, "calculated_static_permittivity_in_the_correction": 13.8, "charges": [{"charge": "−1", "starting_structures": "45", "it_is": "a fluoride ion", "its_anions": [{"atom": "F", "its_metals_(and_how_many_O_each_has)": "Ga at 2.03 Å (4 O), In at 2.31 Å (6 O), Zn at 2.32 Å (4 O)", "Bader_charge_e": -0.81}], "from_the_chosen_site_Å": 4.11, "film's_change": {"furthest_move": "O by 0.46 Å"}, "atoms_within_3.5_Å_xyz": "F 0.00 0.00 0.00; Ga -0.68 -1.31 1.40; In 2.01 -0.08 -1.14; Zn 0.60 2.17 0.57; O 2.27 0.89 0.77; O -1.49 -2.10 -0.07; O -1.35 2.33 0.00; O 0.72 1.52 -2.12; O 1.00 -1.50 2.19; Zn -1.91 -1.15 -1.76; O 1.49 -2.28 -0.80; O -1.72 0.02 2.28; Ga -1.07 2.08 -1.75; O -1.85 0.68 -2.67; In -2.85 1.55 1.16; O 0.14 2.53 2.38", "its_own_atoms'_wavenumbers_cm⁻¹": [348, 266, 214], "formation_energy_eV": {"r²SCAN": -2.79, "HSE06": -2.71, "DD-PBE0": -3.1, "HISS": -3.25, "HSE06, relaxed": -2.76}, "of_which_the_images'_correction_in_r²SCAN_eV": 0.09, "to_add_for_a_free_energy_eV": {"against": "1 bar of F₂", "100 °C": 0.32, "250 °C": 0.45}}], "note_on_the_runs": "A run of rough relaxations has up to four, with the time of all and the steps of the longest.", "run_times": ["rough r²SCAN relaxations of a search, in our DFT code, 13 runs (171 to 172 atoms): 88 to 1,893 s each on 4 vCPUs (AMD EPYC, Intel Xeon).", "relaxations with a learned potential, and not DFT (172 atoms): 8 s on one shared H100.", "r²SCAN relaxation and single point, in our DFT code, 2 runs (171 to 172 atoms): 267 to 528 s each on 8 vCPUs (AMD EPYC, Intel Xeon).", "single points in HSE06, DD-PBE0, HISS, with the search for lower states, in our DFT code, 2 runs (171 to 172 atoms): 49 s each on one H100.", "HSE06 relaxation and single point, in our DFT code (172 atoms): 25 s on one H100.", "r²SCAN force constants by finite differences, in our DFT code, 2 runs (171 to 172 atoms): 202 to 304 s each on 8 vCPUs (AMD EPYC, Intel Xeon).", "the molecule F₂ in each method, with its modes, in our DFT code (2 atoms): 270 s on 8 vCPUs (AMD EPYC).", "rough r²SCAN relaxations of a search, in our DFT code (171 atoms): 37 s on 8 vCPUs (AMD EPYC).", "HSE06 relaxation and single point, in our DFT code (171 atoms): 21 s on one H200.", "single points in r²SCAN, HSE06, DD-PBE0, HISS, with the search for lower states, in our DFT code (171 atoms): 126 s on one H200.", "single points in HSE06, with the search for lower states, in our DFT code (171 atoms): 46 s on one H200."]}